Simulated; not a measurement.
{"formula": "Sr(NH2)2", "space_group": "P2_1/c", "property": "band gap", "method": {"name": "HSE06, without phonons or spin–orbit coupling, but for the values that name the coupling", "program": "dft", "known_error": "In our tests on 150 semiconductors to which it gave 1 to 4 eV, HSE06 missed the measured gap by 0.3 eV on average, and was up to about 1 eV too narrow in ionic ones."}, "notes": ["Coordinates of k are in the reciprocal axes of the conventional cell."], "structure": {"cell": {"a": 6.734, "b": 7.682, "c": 6.644, "beta": 109.59}, "sites": [["Sr", "4e", 0.2498, 0.1218, 0.0013], ["N", "4e", 0.0077, 0.646, 0.2798], ["N", "4e", 0.4738, 0.1137, 0.7482], ["H", "4e", 0.0417, 0.5998, 0.1508], ["H", "4e", 0.1232, 0.737, 0.342], ["H", "4e", 0.3971, 0.6771, 0.7642], ["H", "4e", 0.4324, 0.0309, 0.6201]], "relaxed_in": "r²SCAN", "starting_structure": "a calculated one from the Materials Project"}, "values": {"band_gap_eV": 3.77, "gap_type": "indirect", "valence_top_at": "zone-boundary point k = (0.5, 0, −0.5)", "conduction_bottom_at": "Γ", "least_direct_gap_eV": 3.92, "least_direct_gap_at": "Γ", "band_gap_with_spin_orbit_eV": 3.77}, "ground_state": {"method": "r²SCAN", "program": "dft", "energy_above_hull_meV_per_atom": 0, "band_gap_eV": 2.81, "magnetic_order": "none"}, "notes_on_the_results": {"notes": ["Spin–orbit coupling doesn't change the gap in r²SCAN on this structure, and so is taken not to change HSE06's."]}, "run_times": {"this_property": ["HSE06 single point with band energies (28 atoms, 36 k-points, bands at 6 k-points): 22 s on 16 vCPUs (AMD EPYC).", "r²SCAN+SOC single point with band energies (28 atoms, 36 k-points, with a search for the band edges over many further k-points): 16 s on 16 vCPUs (AMD EPYC).", "Together these used 10 vCPU-minutes.", "Of these, the runs added for a study of the band edges with spin–orbit coupling (methods run: r²SCAN+SOC) used 4.3 vCPU-minutes.", "A calculation may also rest on runs that weren't added for it."]}}